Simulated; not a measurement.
{"formula": "BaY6Si3B6O24F2", "space_group": "P3m1", "property": "Seebeck coefficient against doping and temperature", "of": {"carriers": "electrons"}, "method": {"name": "Boltzmann equation at a constant relaxation time, on HSE06's bands with spin–orbit coupling, as our own script fitted them to its levels and r²SCAN's", "program": "The DFT code and BoltzTraP2 26.3.1", "known_error": "In our only tests with gaps over 1 eV in r²SCAN, on three oxides and TiCoSb, whose gaps reach 2.2 eV, it fell short of all 14 measured coefficients, typically by a third. Our checks add no k-points between the lines that a note describes, so a value can occasionally be off by several times what they show, above all where many bands cross near an edge, as in a supercell."}, "notes": ["Each mass is that of one parabolic band with as many electrons and the same conductivity or Seebeck coefficient.", "The values without an axis are for grains of all orientations side by side.", "While one sign of carrier conducts, the coefficient depends on how the relaxation time changes with energy, and not on its length. The second set of values has scattering in proportion to the density of states, which in doped crystals missed measurements by more, nearly always falling short, and sometimes had the wrong sign.", "The highest power factor is sought among the dopings of 10¹⁷ to 10²¹ per cm³ that give the coefficient the carriers' own sign, and leave the Fermi level within 0.5 eV of the gap.", "Doping only moves the Fermi level in the static crystal's bands, which is crude at 10²¹ per cm³. Phonon drag and polarons are left out, and whether the crystal can be so doped or so heated isn't calculated.", "The remaining notes are on the crystal's structure and ground state.", "The gap in r²SCAN is typically 20 to 30% too narrow, by our tests."], "structure": {"cell": {"a": 10.644, "c": 4.687}, "sites": [["Ba", "1a", 0, 0, -0.0074], ["Y", "3d", 0.2151, 0.7849, 0.0511], ["Y", "3d", 0.7842, 0.2158, 0.0038], ["Si", "3d", 0.4927, 0.5073, 0.6022], ["B", "6e", 0.2505, 0.0002, 0.5223], ["O", "3d", 0.1105, 0.8895, 0.4007], ["O", "3d", 0.4262, 0.5738, 0.8221], ["O", "3d", 0.5694, 0.4306, 0.7713], ["O", "3d", 0.856, 0.144, 0.4076], ["O", "6e", 0.002, 0.263, 0.8243], ["O", "6e", 0.0261, 0.3922, 0.3806], ["F", "1b", "1/3", "2/3", 0.2585], ["F", "1c", "2/3", "1/3", 0.2064]], "relaxed_in": "r²SCAN", "starting_structure": "a calculated one from the Materials Project"}, "values": {"net_doping_per_cm3": [1e+18, 1e+19, 1e+20, 1e+21], "seebeck_coefficient_microvolt_per_K": {"300 K": [-472, -277, -110, -14], "600 K": [-564, -367, -180, -41], "900 K": [-616, -419, -226, -71]}, "seebeck_coefficient_with_scattering_by_density_of_states_microvolt_per_K": {"300 K": [-420, -226, -66, -23], "600 K": [-505, -308, -124, -17], "900 K": [-557, -359, -168, -23]}, "seebeck_coefficient_by_axis_microvolt_per_K": {"a": {"300 K": [-468, -273, -104, 25], "600 K": [-550, -352, -162, 4], "900 K": [-591, -393, -198, -24]}, "c": {"300 K": [-477, -283, -119, -32], "600 K": [-583, -386, -202, -63], "900 K": [-644, -447, -255, -95]}}, "conductivity_over_relaxation_time_1e18_per_ohm_m_s": {"300 K": [0.031, 0.31, 2.8, 14], "600 K": [0.027, 0.26, 2.5, 14], "900 K": [0.022, 0.22, 2.1, 13]}, "conductivity_over_relaxation_time_by_axis_1e18_per_ohm_m_s": {"a": {"300 K": [0.028, 0.28, 2.5, 7.0], "600 K": [0.023, 0.23, 2.0, 6.7], "900 K": [0.017, 0.17, 1.6, 6.3]}, "c": {"300 K": [0.036, 0.36, 3.5, 29], "600 K": [0.034, 0.34, 3.3, 28], "900 K": [0.032, 0.32, 3.1, 26]}}, "fermi_level_above_the_conduction_band_bottom_eV": {"300 K": [-0.08, -0.01, 0.08, 0.31], "600 K": [-0.22, -0.09, 0.05, 0.3], "900 K": [-0.38, -0.2, -0.01, 0.28]}, "conductivity_mass_in_electron_masses": {"300 K": [0.91, 0.92, 1.0, 2.0], "600 K": [1.1, 1.1, 1.1, 2.0], "900 K": [1.3, 1.3, 1.4, 2.2]}, "seebeck_mass_in_electron_masses": {"300 K": [0.84, 0.85, 0.87, 0.47], "600 K": [0.86, 0.86, 0.87, 0.69], "900 K": [0.86, 0.86, 0.86, 0.82]}, "highest_power_factor_over_relaxation_time_1e10_W_per_m_K2_s": {"300 K": 3.5, "600 K": 8.1, "900 K": 12}, "doping_at_that_power_factor_per_cm3": {"300 K": 7e+19, "600 K": 1e+20, "900 K": 2e+20}, "seebeck_coefficient_at_that_power_factor_microvolt_per_K": {"300 K": -136, "600 K": -158, "900 K": -170}, "gap_of_these_bands_eV": 7.06}, "ground_state": {"method": "r²SCAN", "program": "dft", "energy_above_hull_meV_per_atom": 0, "magnetic_order": "none"}, "notes_on_the_results": {"notes": ["The bands are r²SCAN's, corrected by a fit to HSE06's own levels at 36 k-points. Near the edges the fit misses a point that is left out of it by about 6 meV, on average.", "The bands have a gap of 7.06 eV, against a gap of 5.92 eV in r²SCAN with spin–orbit coupling.", "Within 0.3 eV of their bottom, the conduction bands have minima at Γ (one valley).", "The sums count the calculated bands' states within 1.2 eV of the band edges, with BoltzTraP2's limit on the Fermi function's argument (fd._FD_XMAX) set to 60. For the second set, our script finds the mean squared velocity at each energy in bins of 0.005 meV, on up to eight randomly shifted k-meshes.", "BoltzTraP2 interpolated the bands from 395 k-points that symmetry leaves distinct, and misses further points near the edges by about 1 meV. The crystal's lattice planes lie up to 9.2 Å apart, so each k-point near a band edge was put on a line of 16 across the zone, at right angles to those planes. As a check, the sums were repeated with lines of half as many, with other random shifts. That changes the given tables of Seebeck coefficients and conductivities by 1% or less, with a coefficient's size taken as at least 86 μV/K and at most 500."]}, "run_times": {"this_property": ["r²SCAN+SOC single point with band energies, 4 runs (42 atoms, 36 k-points): from 55 s (bands at 6 k-points) to 88 s (bands at 32 k-points) on 16 vCPUs, summing to 4.7 min.", "Gaussian-process model of a hybrid's correction to the bands, 3 runs: 2 s each on 4 vCPUs (AMD EPYC), summing to 6 s.", "HSE06+SOC single point with band energies, 5 runs (42 atoms, 16 k-points, bands at 6 k-points, light settings): 6.0 to 8.1 min each on 32 vCPUs (AMD EPYC), summing to 35 min.", "r²SCAN+SOC single point with band energies, 7 runs (42 atoms, 36 k-points): from 2.2 min to 9.8 min (both of those: bands at 51 k-points) on 16 vCPUs (Intel Xeon), summing to 38 min.", "BoltzTraP2, band interpolation and Boltzmann transport, 2 runs (42 atoms, 58 bands): 81 s (187 irreducible k-points) and 88 s (395 irreducible k-points) on 4 vCPUs (AMD EPYC).", "BoltzTraP2, band interpolation and search for valleys (42 atoms, 58 bands, 41 irreducible k-points): 4 s on 4 vCPUs (AMD EPYC).", "Together these used 30 vCPU-hours."]}}